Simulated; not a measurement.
{"formula": "CuMg30AlO32", "space_group": "P4/mmm", "property": "refractive index and optical absorption", "method": {"name": "r²SCAN by independent particles, moved to HSE06's gap, without excitons, local fields, phonons or spin–orbit coupling", "program": "dft", "known_error": "In our tests on 54 crystals with direct gaps over 1.2 eV, it missed the refractive index measured below the gap by 3% on average, while Abbe numbers were about a quarter too high, and absorption near the edge was often only half the measured."}, "notes": ["But for a few atoms, the crystal's cell is nearly 32 copies of a smaller one. The smaller cell's bands and phonon branches are folded into this one's zone, so a gap may be direct, or a state or mode lie at Γ, only by that folding.", "The onsets share the error of HSE06's gap. In our tests on 80 compounds of Cu or Ag, HSE06 missed the measured gap by 0.35 eV on average, and was usually too narrow.", "The remaining notes are on the crystal's structure and ground state.", "r²SCAN binds monovalent Cu in oxides too weakly against divalent Cu and the metal, by about 0.1 eV for each Cu atom in our test against measurement. So it makes Cu₂O unstable against CuO and Cu, though the real one is stable.", "r²SCAN puts Cu's and Ag's filled d levels too high, so such a compound's gap is typically 0.8 to 1.5 eV too narrow, and can close."], "caution": "The crystal's structure or ground state is in some doubt; see the notes after the results.", "structure": {"cell": {"a": 8.395, "c": 8.43}, "sites": [["Cu", "1a", 0, 0, 0], ["Mg", "1c", 0.5, 0.5, 0], ["Mg", "1d", 0.5, 0.5, 0.5], ["Mg", "2e", 0, 0.5, 0.5], ["Mg", "2f", 0, 0.5, 0], ["Mg", "4j", 0.2481, 0.2481, 0], ["Mg", "4k", 0.2501, 0.2501, 0.5], ["Mg", "8s", 0.2481, 0, 0.2468], ["Mg", "8t", 0.2496, 0.5, 0.2489], ["Al", "1b", 0, 0, 0.5], ["O", "2g", 0, 0, 0.2806], ["O", "2h", 0.5, 0.5, 0.2514], ["O", "4i", 0, 0.5, 0.2539], ["O", "4l", 0.2594, 0, 0], ["O", "4m", 0.2391, 0, 0.5], ["O", "4n", 0.251, 0.5, 0], ["O", "4o", 0.2485, 0.5, 0.5], ["O", "8r", 0.2494, 0.2494, 0.2504]], "relaxed_in": "r²SCAN", "starting_structure": "a calculated one from the Materials Project"}, "values": {"refractive_index_at_long_wavelengths": 1.68, "electronic_permittivity": 2.82, "refractive_index_at_589_nm": 1.69, "birefringence_at_long_wavelengths": 0.002, "birefringence_at_589_nm": 0.003, "abbe_number": 71, "onset_of_direct_absorption_at_1_per_μm_eV": 6.32, "onset_above_band_gap_eV": 2.78, "onset_of_direct_absorption_at_10_per_μm_eV": 7.29, "direct_absorption_at_589_nm_per_μm": 0, "efficiency_of_an_ideal_solar_cell_0.5_μm_thick_by_direct_absorption_percent": 0.0}, "ground_state": {"method": "r²SCAN", "program": "dft", "energy_above_hull_meV_per_atom": 25, "magnetic_order": "none"}, "notes_on_the_results": {"notes": ["Every transition is moved up by 1.58 eV, which makes the least direct gap 3.58 eV, as in HSE06. The band gap in HSE06 is 3.54 eV, and without phonons nothing is absorbed between the two.", "The transition across r²SCAN's least direct gap, at Γ, is forbidden or nearly so: its Kane energy 2|p|²/m is under 0.01 eV. No transition at that point up to 3.0 eV higher has a mean Kane energy of 1 eV.", "Direct absorption that is under 1 per μm, but can still matter in a thick piece, begins at the least direct gap of 3.58 eV.", "Some polarisation reaches 1 per μm at 6.05 eV, and at 6.44 eV all of them do, a spread of 0.39 eV. By axis, it is first reached at 6.44 eV across c and 6.05 eV along c. In between, the strongest absorption falls back to 0.89 per μm, at 6.22 eV.", "The remaining notes are on the crystal's structure and ground state.", "Learned potentials relaxed some other structures of this formula and put them higher, and DFT didn't calculate them, so one may still be lower."]}, "run_times": {"this_property": ["HSE06 single point with band energies (64 atoms, 3×3×3 k-mesh, bands at 5 k-points): 70 s on 32 vCPUs (AMD EPYC).", "r²SCAN single point with independent-particle optics, 2 runs (64 atoms, 36 k-points): 36 s (1 k-point for the optics, 82 empty bands) and 15 min (148 empty bands) on 16 vCPUs (AMD EPYC).", "Together these used 4.8 vCPU-hours."]}}